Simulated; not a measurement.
{"formula": "In12Sn3Bi", "space_group": "P4/mmm", "property": "electric field gradients and quadrupole couplings", "method": {"name": "r²SCAN", "program": "dft", "known_error": "In our tests on 74 crystals, 83 quadrupole couplings of various elements lay typically 10% from the measured ones, and within 25% four times in five, though small ones can be far off."}, "notes": ["Spin–orbit coupling is left out, which can move the gradients at and beside In, Sn and Bi. In our tests it moved some heavy elements' by next to nothing, and Bi's in Bi₂Se₃ by over half.", "The remaining notes are on the crystal's structure and ground state.", "r²SCAN puts grey tin, the reference for Sn, about 0.1 eV per atom too far below white tin, the metal (against the real difference in Mehl et al., arXiv:2010.07168). So a metal's formation energy can be about 0.1 eV too high for each Sn atom, as our fit to measured intermetallics also finds, with a wide scatter. That changes its energy above the hull only where elemental Sn is a competing phase."], "caution": "Some of these results are doubtful; see the notes after them.", "structure": {"cell": {"a": 4.465, "c": 21.815}, "sites": [["In", "1a", 0, 0, 0], ["In", "1b", 0, 0, 0.5], ["In", "2g", 0, 0, 0.2381], ["In", "4i", 0, 0.5, 0.1221], ["In", "4i", 0, 0.5, 0.37], ["Sn", "1c", 0.5, 0.5, 0], ["Sn", "2h", 0.5, 0.5, 0.2545], ["Bi", "1d", 0.5, 0.5, 0.5]], "relaxed_in": "r²SCAN", "starting_structure": "a calculated one from the Alexandria database"}, "values": {"sites": null}, "ground_state": {"method": "r²SCAN", "program": "dft", "energy_above_hull_meV_per_atom": 67, "magnetic_order": "none"}, "notes_on_the_results": {"notes": ["The gradients are for atoms at rest. Vzz is the tensor's principal value of largest size, in 10²¹ V/m², and η its asymmetry. C_Q is the size of eQVzz/h, for ²⁰⁹Bi, which has spin 9/2 and Q = −422 mb (arXiv:2503.19488). A site's number counts its element's sites in the structure's order. None is given as a value, since a gradient at Bi didn't settle.", "The gradient at Bi didn't settle, since its Vzz of about +5.04 changes by 1.81 on a coarser mesh of k-points.", "Vzz at other sites: In1 +7.19, In2 +11.4, In3 +7.56, In4 +6.02, In5 +6.83, Sn1 +7.51, Sn2 +6.10.", "At another element's site that isn't called unsure, a coarser mesh of k-points may change the gradient by up to a quarter, or by 0.04 × 10²¹ V/m² where it is small.", "The remaining notes are on the crystal's structure and ground state.", "The crystal's relaxation moved far from the starting structure."]}, "run_times": {"this_property": ["r²SCAN single point with electric field gradients, 2 runs (16 atoms, 800 eV cutoff): 41 s (256 k-points) and 60 s (392 k-points) on 16 vCPUs (AMD EPYC)."]}}